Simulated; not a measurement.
{"formula": "WMo14Al", "space_group": "P4/mmm", "property": "Bader charges", "method": {"name": "r²SCAN, with Bader's analysis of the density", "program": "our DFT code", "known_error": "In our tests on over 100 crystals, our DFT code's and VASP's mean charges of an element differed by 0.01 e in the median, and by about 0.3 e at most, in perchlorates, where our DFT code's match a calculation with all the electrons."}, "notes": ["Sites are numbered by element in the order of the structure's list, and are given only where an element's atoms differ by 0.05 e or more.", "A Bader charge is not an oxidation state: in a salt it's usually smaller, and in an alloy it also counts how the atoms share the space.", "Our own script averages the atoms' charges, and gives any maximum of the density on a bond between two like atoms of a non-metal or metalloid to those atoms.", "Electrons between the atoms, as in an electride, count as an atom's unless the density has a maximum there.", "The values leave out spin–orbit coupling."], "structure": {"cell": {"a": 6.291, "c": 6.297}, "sites": [["W", "1a", 0, 0, 0], ["Mo", "1b", 0, 0, 0.5], ["Mo", "1d", 0.5, 0.5, 0.5], ["Mo", "2e", 0, 0.5, 0.5], ["Mo", "2f", 0, 0.5, 0], ["Mo", "8r", 0.2483, 0.2483, 0.2522], ["Al", "1c", 0.5, 0.5, 0]], "relaxed_in": "r²SCAN", "starting_structure": "a calculated one from the Alexandria database"}, "values": {"mean_charges_e": {"W": -0.17, "Mo": -0.06, "Al": 1.02}, "charges_of_unlike_sites_e": {"Mo1": 0.09, "Mo2": -0.04, "Mo3": 0.01, "Mo4": 0.0, "Mo5": -0.12}, "mean_basin_volumes_Å3": {"W": 16.8, "Mo": 15.9, "Al": 9.5}}, "ground_state": {"method": "r²SCAN", "program": "our DFT code", "energy_above_hull_meV_per_atom": 42, "magnetic_order": "none"}, "run_times": {"this_property": ["Our DFT code, r²SCAN single point with Bader charges (16 atoms, 864 k-points): 45 s on 16 vCPUs (Intel Xeon)."]}}